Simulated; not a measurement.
{"formula": "CrGeOS", "space_group": "Amm2", "property": "magnetic ground state among collinear orders", "method": {"name": "r²SCAN+rVV10", "program": "dft", "known_error": "On metals of V to Ni other than oxides and halides in our tests, it told rightly whether a magnet has a net moment or is an antiferromagnet in 82 of 96, made strong magnets' net moments 14% too large on average, and gave moments to 13 of 22 that have no magnetic order. Its competing phases and elements may have used any of our builds. Put on one zero, their energies agreed within 0.13 meV per atom in nine of ten, but about one magnetic run in fifty ended in another state."}, "notes": ["The moments are spins alone, and a site's is that within a sphere whose radius is about 0.4 of its atom's shortest bond.", "Plain r²SCAN's moments in the antiferromagnetic metals that we tested were about right where the measured ones are large, but 1 to 2 μB too high where those are about 2 μB or less. Plain r²SCAN also gives moments, small or large, to many metals that have no magnetic order.", "Without a U, r²SCAN+rVV10 can turn an insulating sulfide or selenide with moments into a metal, as r²SCAN did GaV₄S₈ in our tests, though most such metals had no gap in HSE06 either."], "caution": "Some of these results are doubtful; see the notes after them.", "structure": {"cell": {"a": 2.843, "b": 3.004, "c": 15.08}, "sites": [["Cr", "2a", 0, 0, 0], ["Ge", "2b", 0.5, 0, 0.2107], ["O", "2b", 0.5, 0, 0.089], ["S", "2b", 0.5, 0, 0.4207]], "relaxed_in": "r²SCAN+rVV10", "starting_structure": "a calculated one from the Alexandria database"}, "values": {"magnetic_order": "antiferromagnetic", "kind_of_order_is_decided_in_this_method": true, "net_moment_μB_per_formula_unit": 0.0, "site_moments_μB": {"Cr": [2.23, -2.23]}, "list_of_orders": [{"order": "the ground state's order (spins opposed in all of the Cr–Cr pairs at 2.89 Å, all at 3.06 Å and half at 7.66 Å)", "energy_meV_per_magnetic_atom": -98}, {"order": "spins opposed in half of the Cr–Cr pairs at 2.89 Å, all at 3.06 Å and half at 7.66 Å", "energy_meV_per_magnetic_atom": -35}, {"order": "parallel spins", "energy_meV_per_magnetic_atom": 0}, {"order": "spins opposed in none of the Cr–Cr pairs at 2.89 Å, none at 3.06 Å and all at 7.66 Å", "energy_meV_per_magnetic_atom": 0.6}]}, "ground_state": {"method": "r²SCAN+rVV10", "program": "dft", "energy_above_hull_meV_per_atom": 458}, "notes_on_the_results": {"notes": ["By their coarse meshes of k-points, the list's energies can be several meV off.", "Another structure of this formula, one from Alexandria in space group Cm, lies 71 meV per atom below the crystal.", "Spins are opposed in all of the Cr–Cr pairs at 2.84 Å and in all at 3.00 Å. The spins form alternating (111) layers, 2.0 Å apart.", "This is the lowest state found from ten collinear starts. The list's distances and energies, per Cr, are from rougher runs with fewer k-points, on the structure relaxed from parallel spins. With the two compared states relaxed and with the full k-points, this state lies 120 meV per Cr below parallel spins. The list leaves out further states, from +7.5 up.", "In its magnetic order, a distortion strains the crystal by up to 0.6% and shifts atoms by up to 0.03 Å, which is averaged out in the structure that is given."]}}